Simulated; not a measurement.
{"material": "monolayer SnSe₂ on Td-MoTe₂", "family": "contacts to monolayer semiconductors", "design": {"channel": "SnSe2", "contact": "Td-MoTe2", "face": null}, "system": "monolayer SnSe₂ on Td-MoTe₂", "channel": "SnSe₂", "contact": "Td-MoTe₂", "contact_structure": "Td, of 1T′ sheets", "contact_face": "(001)", "method": "One unstrained sheet on a slab of the contact, relaxed in r²SCAN+rVV10 by our DFT code, with 0.1 eV of Gaussian smearing, from a structure that the learned potential PET-MAD had chosen and relaxed. The free sheet's HSE06 band edges, with spin–orbit shifts from r²SCAN in VASP, are placed by the electrostatic potential at the sheet's innermost atoms. The values are the cells' weighted mean.", "check_against_measurements": {"summary": "Against published spectra of 18 monolayers on clean conductors (such as those of Bruix et al.), hole barriers were 0.20 eV off (root mean square, and 0.64 at worst), and the change from one channel to another 0.13 eV off, while three monolayer transistors' electron barriers (Xing et al. and Liu et al.) were 0.16 to 0.63 eV under the calculated ones. The change from one contact to another is much less sure: in those spectra it was 0.23 eV off, no better than predicting no change (0.20), and in devices, mostly of thicker flakes that were calculated as one sheet, it was 0.34 eV off against 0.42, a gain that rests on one laboratory's series, with only 5 of 14 large calculated changes measured at half their size or more. One more measured contact gave no result, as its relaxation didn't settle. A later comparison, with one spectrum each of MoSSe, WSSe, PtTe₂, phosphorene, arsenene and PbI₂ (such as that of Sakano et al.), was worse: their hole barriers were 0.38 eV off (0.73 for phosphorene), and a change of channel 0.41 eV, against 0.73 for predicting none. Beyond those, only the dichalcogenides of Mo and W, PtSe₂, InSe and GaSe were compared. The other properties, the metallic compounds and most of the other contacts weren't.", "properties": {"electron barrier": {"bar": "missed, with an error of 0.23 eV in a change of contact in spectra, against 0.20 for predicting no change, though it met the bar in devices and, over all the spectra, for a change of channel", "least_change_taken_as_resolved": "0.45 eV"}, "hole barrier": {"bar": "missed, with an error of 0.23 eV in a change of contact in spectra, against 0.20 for predicting no change, though it met the bar in devices and, over all the spectra, for a change of channel", "least_change_taken_as_resolved": "0.45 eV"}}, "failed": {"a barrier's change between two contacts, against spectra": "an error in a change of 0.23 eV, against a bar of 0.40 and 0.20 for predicting no change, though it beat that against devices"}}, "limits": "This is an ideal, clean and static contact to an undoped sheet, unlike a metal that is evaporated straight onto one. The free sheet's edges are moved rigidly, which leaves out the contact's screening of the gap and the mixing of their states. Barriers read from transistors can be far lower. Only pure Fe, Co and Ni have spin, and no charge density wave is looked for, though a contact's free top layer can relax into one. The sheet can shift one thin slab's work function by up to about 0.3 eV.", "definitions": "The electron barrier is the sheet's conduction edge less the Fermi level, and the hole barrier the Fermi level less its valence edge. The spacing is between the two facing planes of atoms. The work of separation parts the two without letting either relax.", "free_sheet": {"structure": "1T", "lattice_A": [3.816, 3.816], "ionisation_energy_eV": 6.482, "electron_affinity_eV": 5.047}, "values": {"electron_barrier_eV": 0.193, "hole_barrier_eV": 1.242, "work_function_of_slab_underside_eV": 4.673, "vacuum_level_change_on_adding_sheet_eV": 0.573, "rigid_work_of_separation_J_per_m2": 0.247, "spacing_between_outer_planes_A": 3.448}, "cells": [{"contact_thickness": "2 layers", "contact_strains": [0.0183, -0.0183], "area_A2": 176.57, "weight": 1, "values": {"electron_barrier_eV": 0.193, "hole_barrier_eV": 1.242, "work_function_of_slab_underside_eV": 4.673, "vacuum_level_change_on_adding_sheet_eV": 0.573, "rigid_work_of_separation_J_per_m2": 0.247, "spacing_between_outer_planes_A": 3.448}, "largest_force_eV_per_A": 0.031, "structure_from_learned_potential": {"cell_A": [[-11.449, -6.61, 0.0], [3.816, -13.22, 0.0], [0.0, 0.0, 31.925]], "symbols": ["Sn", "Se", "Se", "Sn", "Se", "Se", "Sn", "Se", "Se", "Sn", "Se", "Se", "Sn", "Se", "Se", "Sn", "Se", "Se", "Sn", "Se", "Se", "Sn", "Se", "Se", "Sn", "Se", "Se", "Sn", "Se", "Se", "Sn", "Se", "Se", "Sn", "Se", "Se", "Sn", "Se", "Se", "Sn", "Se", "Se", "Te", "Te", "Te", "Te", "Te", "Te", "Te", "Te", "Te", "Te", "Te", "Te", "Te", "Te", "Te", "Te", "Mo", "Mo", "Mo", "Mo", "Mo", "Mo", "Mo", "Mo", "Mo", "Mo", "Mo", "Mo", "Mo", "Mo", "Mo", "Mo", "Te", "Te", "Te", "Te", "Te", "Te", "Te", "Te", "Te", "Te", "Te", "Te", "Te", "Te", "Te", "Te", "Te", "Te", "Te", "Te", "Te", "Te", "Te", "Te", "Te", "Te", "Te", "Te", "Te", "Te", "Te", "Te", "Mo", "Mo", "Mo", "Mo", "Mo", "Mo", "Mo", "Mo", "Mo", "Mo", "Mo", "Mo", "Mo", "Mo", "Mo", "Mo", "Te", "Te", "Te", "Te", "Te", "Te", "Te", "Te", "Te", "Te", "Te", "Te", "Te", "Te", "Te", "Te"], "positions_A": [[-11.27, -25.488, 23.384], [-11.274, -23.278, 24.925], [-9.397, -24.393, 21.723], [-13.195, -22.181, 23.352], [-13.201, -19.969, 24.883], [-11.296, -21.106, 21.727], [-15.1, -18.875, 23.28], [-15.096, -16.689, 24.87], [-13.174, -17.777, 21.712], [-9.374, -22.206, 23.32], [-9.366, -19.993, 24.871], [-7.461, -21.122, 21.732], [-11.281, -18.901, 23.301], [-11.254, -16.683, 24.852], [-9.382, -17.83, 21.695], [-13.175, -15.583, 23.318], [-13.15, -13.381, 24.895], [-11.297, -14.488, 21.676], [-5.542, -22.2, 23.302], [-5.565, -19.996, 24.877], [-3.631, -21.077, 21.713], [-7.459, -18.896, 23.286], [-7.477, -16.678, 24.831], [-5.553, -17.807, 21.696], [-9.369, -15.586, 23.234], [-9.363, -13.392, 24.817], [-7.458, -14.487, 21.652], [-11.276, -12.283, 23.268], [-11.267, -10.097, 24.865], [-9.358, -11.169, 21.691], [-3.654, -18.89, 23.333], [-3.683, -16.674, 24.889], [-1.741, -17.767, 21.8], [-5.564, -15.589, 23.269], [-5.572, -13.377, 24.835], [-3.652, -14.477, 21.724], [-7.455, -12.282, 23.251], [-7.457, -10.091, 24.854], [-5.54, -11.151, 21.681], [-5.551, -8.965, 23.303], [-5.566, -6.78, 24.911], [-3.626, -7.829, 21.771], [-0.03, 0.004, 18.374], [-5.266, -5.009, 18.325], [0.905, -3.315, 18.386], [-4.376, -8.307, 18.344], [1.874, -6.626, 18.392], [-3.395, -11.609, 18.382], [2.842, -9.917, 18.381], [-2.384, -14.922, 18.365], [-5.052, -17.379, 17.761], [-2.677, -2.51, 17.79], [-7.927, -7.461, 17.748], [-1.734, -5.823, 17.783], [-6.977, -10.762, 17.78], [-0.78, -9.116, 17.804], [-6.01, -14.07, 17.792], [0.187, -12.413, 17.816], [-7.494, -17.999, 16.404], [-5.094, -3.151, 16.381], [-10.364, -8.093, 16.408], [-4.149, -6.473, 16.37], [-9.408, -11.398, 16.418], [-3.204, -9.766, 16.408], [-8.445, -14.697, 16.413], [-2.239, -13.056, 16.419], [2.2, -13.633, 16.225], [-6.854, -5.382, 16.177], [-0.658, -3.73, 16.218], [-5.915, -8.691, 16.174], [0.298, -7.036, 16.226], [-4.956, -11.987, 16.211], [1.25, -10.332, 16.233], [-3.988, -15.29, 16.212], [-9.3, -6.011, 14.85], [-3.075, -4.372, 14.844], [-8.354, -9.323, 14.85], [-2.12, -7.688, 14.854], [-7.386, -12.618, 14.864], [-1.174, -10.975, 14.872], [-6.425, -15.915, 14.862], [-0.22, -14.269, 14.862], [2.361, -11.792, 14.26], [-2.878, -16.745, 14.231], [-0.501, -1.883, 14.258], [-5.738, -6.845, 14.21], [0.465, -5.196, 14.258], [-4.769, -10.155, 14.233], [1.418, -8.495, 14.262], [-3.818, -13.445, 14.254], [-6.311, -17.698, 11.113], [-3.926, -2.826, 11.113], [-9.173, -7.783, 11.113], [-2.972, -6.131, 11.113], [-8.219, -11.088, 11.113], [-2.018, -9.436, 11.113], [-7.265, -14.393, 11.113], [-1.064, -12.74, 11.113], [2.544, -13.559, 10.511], [-6.52, -5.296, 10.511], [-0.318, -3.644, 10.511], [-5.566, -8.601, 10.511], [0.636, -6.949, 10.511], [-4.612, -11.906, 10.511], [1.59, -10.254, 10.511], [-3.657, -15.211, 10.511], [-10.285, -6.3, 9.147], [-4.084, -4.647, 9.147], [-9.331, -9.605, 9.147], [-3.13, -7.952, 9.147], [-8.377, -12.91, 9.147], [-2.176, -11.257, 9.147], [-7.423, -16.215, 9.147], [-1.222, -14.562, 9.147], [-4.715, -17.272, 8.962], [-2.33, -2.4, 8.962], [-7.577, -7.358, 8.962], [-1.376, -5.705, 8.962], [-6.623, -10.663, 8.962], [-0.422, -9.01, 8.962], [-5.669, -13.968, 8.962], [0.533, -12.315, 8.962], [2.967, -11.666, 7.573], [-2.28, -16.624, 7.573], [0.105, -1.752, 7.573], [-5.143, -6.709, 7.573], [1.059, -5.057, 7.573], [-4.188, -10.014, 7.573], [2.013, -8.362, 7.573], [-3.234, -13.319, 7.573], [-8.679, -5.872, 7.0], [-2.478, -4.22, 7.0], [-7.725, -9.177, 7.0], [-1.524, -7.524, 7.0], [-6.771, -12.482, 7.0], [-0.57, -10.829, 7.0], [-5.817, -15.787, 7.0], [0.384, -14.134, 7.0]]}, "structure_after_dft": {"cell_A": [[-11.449, -6.61, 0.0], [3.816, -13.22, 0.0], [0.0, 0.0, 31.925]], "symbols": ["Sn", "Se", "Se", "Sn", "Se", "Se", "Sn", "Se", "Se", "Sn", "Se", "Se", "Sn", "Se", "Se", "Sn", "Se", "Se", "Sn", "Se", "Se", "Sn", "Se", "Se", "Sn", "Se", "Se", "Sn", "Se", "Se", "Sn", "Se", "Se", "Sn", "Se", "Se", "Sn", "Se", "Se", "Sn", "Se", "Se", "Te", "Te", "Te", "Te", "Te", "Te", "Te", "Te", "Te", "Te", "Te", "Te", "Te", "Te", "Te", "Te", "Mo", "Mo", "Mo", "Mo", "Mo", "Mo", "Mo", "Mo", "Mo", "Mo", "Mo", "Mo", "Mo", "Mo", "Mo", "Mo", "Te", "Te", "Te", "Te", "Te", "Te", "Te", "Te", "Te", "Te", "Te", "Te", "Te", "Te", "Te", "Te", "Te", "Te", "Te", "Te", "Te", "Te", "Te", "Te", "Te", "Te", "Te", "Te", "Te", "Te", "Te", "Te", "Mo", "Mo", "Mo", "Mo", "Mo", "Mo", "Mo", "Mo", "Mo", "Mo", "Mo", "Mo", "Mo", "Mo", "Mo", "Mo", "Te", "Te", "Te", "Te", "Te", "Te", "Te", "Te", "Te", "Te", "Te", "Te", "Te", "Te", "Te", "Te"], "positions_A": [[-11.271, -25.489, 23.39], [-11.271, -23.277, 24.938], [-9.392, -24.394, 21.739], [-13.192, -22.182, 23.36], [-13.195, -19.971, 24.904], [-11.289, -21.103, 21.741], [-15.101, -18.877, 23.307], [-15.093, -16.688, 24.902], [-13.176, -17.777, 21.738], [-9.372, -22.202, 23.329], [-9.366, -19.994, 24.894], [-7.455, -21.115, 21.749], [-11.279, -18.896, 23.318], [-11.255, -16.682, 24.885], [-9.38, -17.819, 21.721], [-13.176, -15.58, 23.342], [-13.153, -13.375, 24.919], [-11.298, -14.484, 21.708], [-5.545, -22.199, 23.326], [-5.564, -19.996, 24.908], [-3.634, -21.08, 21.743], [-7.46, -18.892, 23.314], [-7.474, -16.679, 24.871], [-5.551, -17.802, 21.729], [-9.37, -15.582, 23.272], [-9.363, -13.387, 24.858], [-7.458, -14.488, 21.69], [-11.276, -12.28, 23.294], [-11.269, -10.092, 24.891], [-9.356, -11.172, 21.716], [-3.653, -18.889, 23.357], [-3.672, -16.672, 24.917], [-1.742, -17.773, 21.807], [-5.562, -15.587, 23.305], [-5.568, -13.375, 24.875], [-3.654, -14.48, 21.745], [-7.457, -12.282, 23.285], [-7.46, -10.091, 24.89], [-5.546, -11.158, 21.713], [-5.556, -8.968, 23.333], [-5.561, -6.775, 24.936], [-3.631, -7.839, 21.788], [0.004, 0.005, 18.296], [-5.233, -4.997, 18.251], [0.938, -3.314, 18.306], [-4.322, -8.297, 18.264], [1.911, -6.622, 18.311], [-3.353, -11.595, 18.295], [2.882, -9.914, 18.305], [-2.36, -14.906, 18.286], [-5.055, -17.369, 17.714], [-2.686, -2.508, 17.73], [-7.932, -7.453, 17.704], [-1.74, -5.823, 17.725], [-6.984, -10.754, 17.728], [-0.781, -9.116, 17.739], [-6.014, -14.061, 17.735], [0.181, -12.414, 17.748], [-7.476, -17.993, 16.336], [-5.084, -3.144, 16.315], [-10.348, -8.093, 16.341], [-4.134, -6.473, 16.302], [-9.395, -11.398, 16.349], [-3.186, -9.765, 16.33], [-8.429, -14.697, 16.346], [-2.226, -13.055, 16.343], [2.197, -13.635, 16.168], [-6.864, -5.381, 16.129], [-0.666, -3.738, 16.164], [-5.922, -8.692, 16.128], [0.293, -7.041, 16.17], [-4.962, -11.985, 16.155], [1.25, -10.336, 16.174], [-3.996, -15.287, 16.155], [-9.284, -6.016, 14.782], [-3.062, -4.372, 14.777], [-8.338, -9.328, 14.781], [-2.104, -7.687, 14.779], [-7.371, -12.623, 14.794], [-1.152, -10.98, 14.794], [-6.408, -15.92, 14.789], [-0.201, -14.272, 14.788], [2.352, -11.802, 14.206], [-2.897, -16.754, 14.18], [-0.518, -1.895, 14.207], [-5.763, -6.854, 14.166], [0.444, -5.206, 14.206], [-4.798, -10.161, 14.181], [1.402, -8.504, 14.209], [-3.842, -13.451, 14.198], [-6.311, -17.698, 11.15], [-3.926, -2.826, 11.15], [-9.173, -7.783, 11.15], [-2.972, -6.131, 11.15], [-8.219, -11.088, 11.15], [-2.018, -9.436, 11.15], [-7.265, -14.393, 11.15], [-1.064, -12.74, 11.15], [2.544, -13.559, 10.55], [-6.52, -5.296, 10.55], [-0.318, -3.644, 10.55], [-5.566, -8.601, 10.55], [0.636, -6.949, 10.55], [-4.612, -11.906, 10.55], [1.59, -10.254, 10.55], [-3.657, -15.211, 10.55], [-10.285, -6.3, 9.188], [-4.084, -4.647, 9.188], [-9.331, -9.605, 9.188], [-3.13, -7.952, 9.188], [-8.377, -12.91, 9.188], [-2.176, -11.257, 9.188], [-7.423, -16.215, 9.188], [-1.222, -14.562, 9.188], [-4.715, -17.272, 9.0], [-2.33, -2.4, 9.0], [-7.577, -7.358, 9.0], [-1.376, -5.705, 9.0], [-6.623, -10.663, 9.0], [-0.422, -9.01, 9.0], [-5.669, -13.968, 9.0], [0.533, -12.315, 9.0], [2.967, -11.666, 7.623], [-2.28, -16.624, 7.623], [0.105, -1.752, 7.623], [-5.143, -6.709, 7.623], [1.059, -5.057, 7.623], [-4.188, -10.014, 7.623], [2.013, -8.362, 7.623], [-3.234, -13.319, 7.623], [-8.679, -5.872, 7.043], [-2.478, -4.22, 7.043], [-7.725, -9.177, 7.043], [-1.524, -7.524, 7.043], [-6.771, -12.482, 7.043], [-0.57, -10.829, 7.043], [-5.817, -15.787, 7.043], [0.384, -14.134, 7.043]]}}], "notes_on_the_results": {"notes": ["in the slab's own method the sheet's conduction edge lies at +0.00 eV from the Fermi level, so with 0.1 eV of smearing electrons enter that band and hold the Fermi level there; the electron barrier uses HSE06's edge with its spin–orbit shift, which lies at +0.19 eV from that one"]}, "run_times": ["starting structure from the learned potential PET-MAD (138 atoms): 58 s on 16 vCPUs (AMD EPYC).", "r²SCAN+rVV10 relaxation in our DFT code (138 atoms): 907 s on 60 vCPUs (AMD EPYC).", "r²SCAN+rVV10 single point in our DFT code (138 atoms): 247 s on 60 vCPUs (AMD EPYC).", "r²SCAN+rVV10 single points on the whole and its two parts in our DFT code (138 atoms): 326 s on 60 vCPUs (AMD EPYC)."]}